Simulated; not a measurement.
{"formula": "HgCdTe2", "space_group": "R3m", "property": "surface energy and band edges", "of": {"face": "(0 1 -1 8)", "terminations": ["CdTe (out of HgCdTe2), with HgCdTe2 at 2.30 Å beneath it as cut", "HgTe (out of HgCdTe2), with HgCdTe2 at 2.30 Å beneath it as cut"]}, "method": {"name": "r²SCAN+rVV10 on a slab, with HSE06 for the band edges that are marked so", "program": "dft", "known_error": "In our tests on ten faces, ionisation energies were on average 0.4 eV off in HSE06 and 0.8 in r²SCAN, and up to 1.1 and 1.7 too low (MgO), and seven faces' affinities 0.3 and 0.4 eV off on average, and up to 0.9 and 1.2; the surface energy is untested."}, "notes": ["The cut shares one plane's atoms unevenly between the two sides, and a face that ends in a whole plane can have very different values.", "The cut breaks 5.0 Hg–Te (2.83 Å) and 1.7 Cd–Te (2.82 Å) bonds per nm², for the two new faces together.", "The slab's two sides differ, so its energy and stress are their means, and any pair of numbers is in the order of the terminations.", "The slab is bare and stoichiometric. A learned potential (PET-OMat) chose its cut and starting positions, from which r²SCAN+rVV10 relaxed it, with its middle held. A reconstruction may have been missed.", "The remaining notes are on the crystal's structure and ground state.", "With spin–orbit coupling a gap in r²SCAN+rVV10 is usually too narrow, so it needn't be nearer the real one than the gap without."], "caution": "Some of these results are doubtful; see the notes after them.", "values": {"mean_surface_energy_J_per_m2": 0.36, "ionisation_energy_eV": [5.42, 5.32], "electron_affinity_eV": [5.24, 5.15], "ionisation_energy_hse06_eV": [5.66, 5.56], "electron_affinity_hse06_eV": [5.07, 4.97], "mean_tensile_surface_stress_averaged_over_directions_N_per_m": 0.3, "outer_atoms_move_out_from_slab_middle_A": [{"Cd": -0.68, "Te": 0.18}, {"Te": 0.17, "Hg": -0.64}]}, "structure": {"cell": {"a": 4.615, "c": 22.558}, "sites": [["Hg", "3a", 0, 0, 0], ["Cd", "3a", 0, 0, 0.4997], ["Te", "3a", 0, 0, 0.1255], ["Te", "3a", 0, 0, 0.6249]], "relaxed_in": "r²SCAN+rVV10", "starting_structure": "a calculated one from the Materials Project", "slab": {"atoms": 40, "thickness_A": 23.0, "surface_cell": {"a": 4.61, "b": 13.04, "gamma": 90.0}}}, "ground_state": {"method": "r²SCAN+rVV10", "program": "dft", "energy_above_hull_meV_per_atom": 4, "magnetic_order": "none"}, "notes_on_the_results": {"notes": ["The surface stress isn't converged with thickness: a thinner slab gives -0.1 N/m.", "The values leave out spin–orbit coupling, which takes the crystal's gap from 0.17 to 0.00 eV, and can move both band edges. If it inverts the bands, the real face may have states that cross the gap.", "Another cut of this face gives 0.31 J/m², as the mean of its two sides.", "The remaining notes are on the crystal's structure and ground state.", "In r²SCAN+rVV10, a gap as narrow as this crystal's is often half the real one, or less."]}, "run_times": {"this_property": ["The learned potential PET-OMat, first guess at the structure, which DFT may not use (4 atoms): 8 s on 4 vCPUs (AMD EPYC).", "The learned potential PET-OMat, screening and relaxations of candidate slabs, 3 runs (at most 128 atoms): from 27 s (1 face) to 3.0 min (12 faces) on 16 vCPUs (AMD EPYC), summing to 4.2 min.", "r²SCAN+rVV10 relaxation in a fixed cell, 8 runs (cell with vacuum): from 41 s (28 atoms, 9 k-points, 5 steps) to 3.1 min (56 atoms, 9 k-points, 7 steps) on 16 vCPUs (AMD EPYC), summing to 12 min.", "r²SCAN+rVV10 single point, 18 runs: from 14 s (8 atoms, 176 k-points) to 4.1 min (56 atoms, 36 k-points, cell with vacuum) on 16 vCPUs (AMD EPYC), summing to 21 min.", "r²SCAN+rVV10 single point, 2 runs (4 atoms): 19 s (240 k-points) and 24 s (315 k-points) on 4 vCPUs (AMD EPYC).", "r²SCAN+rVV10 single point with band energies, 4 runs (cell with vacuum): from 2.1 min (40 atoms, 16 k-points, bands at 20 k-points) to 4.3 min (56 atoms, 16 k-points, bands at 14 k-points) on 16 vCPUs (AMD EPYC), summing to 11 min.", "r²SCAN+rVV10 single point with band energies, 2 runs (4 atoms, bands at 1 k-point): 5 s (108 k-points) and 7 s (196 k-points) on 4 vCPUs (AMD EPYC).", "HSE06 single point (4 atoms, 108 k-points): 10 s on 16 vCPUs (AMD EPYC).", "HSE06 single point with band energies (4 atoms, 108 k-points, bands at 3 k-points): 26 s on 16 vCPUs (Intel Xeon).", "HSE06 single point, 3 runs (28 atoms, cell with vacuum): from 22 min (9 k-points) to 34 min (8 k-points) on 16 vCPUs (AMD EPYC), summing to 86 min.", "HSE06 single point (40 atoms, 4 k-points, cell with vacuum): 29 min on 32 vCPUs (AMD EPYC).", "Together these used 51 vCPU-hours.", "These runs were for 4 cuts of its faces together."]}}